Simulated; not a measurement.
{"formula": "La(H2PO2)3·H2O", "space_group": "P-1", "property": "spin–orbit splittings at the band edges", "method": {"name": "r²SCAN with spin–orbit coupling", "program": "dft", "known_error": "In our tests on 11 semiconductors with no atom heavier than tellurium, r²SCAN's split-off energies were typically 5% under the measured ones (in Carrier and Wei, arXiv:cond-mat/0403409), while its gaps are usually too narrow, and its spin splittings have had only one test against measurement (Sakano et al., arXiv:1205.3005)."}, "notes": ["The bands, and so the gap, were made self-consistent with spin–orbit coupling, with no atom moved.", "The crystal has an inversion, which with time reversal keeps every level twofold, so no band's spins are split.", "Coordinates of k are in the reciprocal axes of the conventional cell.", "The remaining notes are on the crystal's structure and ground state.", "The gap in r²SCAN+rVV10 is typically 20 to 30% too narrow, by our tests."], "structure": {"cell": {"a": 7.145, "b": 7.957, "c": 8.731, "alpha": 109.88, "beta": 98.14, "gamma": 105.62}, "sites": [["La", "2i", 0.1554, 0.3156, 0.3743], ["H", "2i", 0.0575, 0.354, 0.8759], ["H", "2i", 0.1758, 0.9964, 0.5497], ["H", "2i", 0.1905, 0.792, 0.4672], ["H", "2i", 0.2276, 0.1691, 0.9146], ["H", "2i", 0.3537, 0.6525, 0.9204], ["H", "2i", 0.3702, 0.8848, 0.8314], ["H", "2i", 0.4486, 0.5672, 0.1255], ["H", "2i", 0.4529, 0.8622, 0.2522], ["P", "2i", 0.0345, 0.187, 0.9064], ["P", "2i", 0.3509, 0.6914, 0.7744], ["P", "2i", 0.4668, 0.7039, 0.2859], ["O", "2i", -0.0075, 0.221, 0.0774], ["O", "2i", 0.1353, 0.8692, 0.5502], ["O", "2i", 0.1167, 0.9783, 0.2432], ["O", "2i", 0.1485, 0.5703, 0.6482], ["O", "2i", 0.2865, 0.6322, 0.3477], ["O", "2i", 0.3252, 0.2419, 0.6037], ["O", "2i", 0.4712, 0.3391, 0.291]], "relaxed_in": "r²SCAN+rVV10", "starting_structure": "a calculated one from the Materials Project"}, "values": {"r²SCAN_gap_without_the_coupling_eV": 5.78, "r²SCAN_gap_with_the_coupling_eV": 5.76, "valence_top_at": "near k = (0.12, −0.29, 0.08)", "conduction_bottom_at": "Γ", "valence_spin_splitting_meV": 0, "valence_spin_splitting_coefficient_α_eV_Å": 0, "conduction_spin_splitting_meV": 0, "conduction_spin_splitting_coefficient_α_eV_Å": 0}, "ground_state": {"method": "r²SCAN+rVV10", "program": "dft", "energy_above_hull_meV_per_atom": 54, "magnetic_order": "none"}, "notes_on_the_results": {"notes": ["Without the coupling, neither edge is a threefold level that lies clear of the other bands, so no split-off energy is given."]}, "run_times": {"this_property": ["r²SCAN single point, 2 runs (38 atoms): 8 s (36 k-points) and 18 s (96 k-points) on 16 vCPUs (AMD EPYC).", "r²SCAN single point with band energies, 2 runs (38 atoms, 36 k-points): 13 s (bands at 31 k-points) and 26 s (bands at 124 k-points) on 16 vCPUs (AMD EPYC).", "r²SCAN+SOC single point with band energies (38 atoms, 36 k-points, with a search for the band edges over many further k-points): 32 s on 16 vCPUs (AMD EPYC).", "Together these used 26 vCPU-minutes."]}}